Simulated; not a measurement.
{"material": "amorphous SiO₂/largely crystalline HfO₂ with an oxide layer of 50% Dy and 50% Sm", "family": "dipole layers between amorphous silica and largely crystalline hafnia", "design": {"dopant": "Dy", "codopant": "Sm", "share": 50}, "added_cations_1e14_per_cm2": {"Dy": 3.63, "Sm": 3.63}, "method": "Learned potentials made this structure. NEP89 quenched the two films, and PET-MAD relaxed them, and then, with every mass set to 25 u, melted the middle of the stack at 5000 K, held it at 3200 K for 4.5 ps, cooled it to 1400 K in 9 ps and then to 100 K, and relaxed it. r²SCAN in our DFT code at 500 eV (PAW, Γ point, dipole correction) then relaxed it for up to 12 steps, towards 0.12 eV/Å. Atoms tagged 0 stayed where the potentials put them, and those tagged 2 moved as one body. The undoped stacks' and crystalline oxides' values were calculated beforehand in our DFT code, with the same PAW files. A threshold shift is the vacuum step of a blank, which is the same stack with a layer of HfO₂, less this stack's. The learned potential is poor for open 4f shells, so it melted Y in place of Dy, and only the DFT relaxation tells the two apart. There Dy is trivalent, with its 4f electrons held in the core, so their levels are left out of the gap. The learned potential is poor for open 4f shells, so it melted Y in place of Sm, and only the DFT relaxation tells the two apart. There Sm is trivalent, with its 4f electrons held in the core, so their levels are left out of the gap.", "check_against_measurements": "This method missed its check: for six elements, differences between mean shifts were 0.32 V off, where 0.25 was allowed and predicting no change gives 0.44. That supports a large change's direction, and not its size. The other quantities are unchecked. Measured with Dy alone, in other stacks: about −0.25 V from a 1 nm cap, of which an unknown share reached the interface (Van Elshocht et al., Journal of Vacuum Science and Technology B 27, 209, 2009). No measured shift was compared for Sm.", "limits": "There is no silicon channel, gate metal or fixed charge, and the layer was put at the interface by hand. The potentials have no explicit long-range electrostatics. PET-MAD's energies favour large dipoles more than r²SCAN's do, so it probably exaggerates differences between layers. The slab's free faces can set its gap. The melt's height is fixed by an assumed volume for each oxide, which the added thickness mostly repeats.", "note": "This is one small glass. Its step scatters from glass to glass by 0.6 to 1.2 V, depending on the layer, so only the mean of many is a prediction. A state's shares are as our DFT code divides it among the atoms, and another division would give other shares.", "caution": "Some of these results are doubtful; see the notes after them.", "zero_of_the_shifts": "The blank only adds HfO₂ to HfO₂, which should shift nothing, yet its vacuum step lies 0.26 ± 0.05 V from that of the stack with no layer, for an unknown cause. So the zero of these shifts is unsure by about that much, and those from the blank were mostly more negative than the measured ones.", "threshold_shift_of_all_cells_V": {"mean": -0.524, "standard_error": 0.077, "cells": 128, "mean_from_the_stack_with_no_layer": -0.259}, "r2SCAN": {"vacuum_step_hafnia_less_silica_eV": -2.118, "slab_gap_eV": 3.549, "highest_filled_state_shares": {"O": 0.95, "Si": 0.02, "Hf": 0.0, "Sm": 0.02, "Dy": 0.01}, "lowest_empty_state_shares": {"O": 0.43, "Si": 0.0, "Hf": 0.57, "Sm": 0.0, "Dy": 0.0}, "threshold_shift_V": 1.571, "largest_force_left_eV_per_angstrom": 0.098, "dopants": {"Dy": {"effective_coordination_number": 5.67, "oxygen_bond_angstrom": 2.29, "share_of_its_oxygens_on_Si": 0.45, "share_of_its_oxygens_on_Hf": 0.64}, "Sm": {"effective_coordination_number": 5.55, "oxygen_bond_angstrom": 2.327, "share_of_its_oxygens_on_Si": 0.48, "share_of_its_oxygens_on_Hf": 0.65}}, "Si_O_Si_bridges": 38, "oxygens_on_one_Si": 20, "O_O_bonds": 0}, "structure_from_the_learned_potentials": {"cell_angstrom": [10.5, 10.5, 29.0], "elements": "O O Si Si O O O O O Si O O O Si Si Si O O Si O Si O O Si O Si O Si O O O O O O O Si Si O Si O Si Si Si O O O Si Si O Si O O O O Si O O Si O O O O O O Si O O O O O Si O Hf O O O O Hf Hf Hf O O O O O Hf O Hf O Hf O O O O Hf Hf O O Hf O O O Hf Hf Hf O O O O Hf O O Hf O O Hf Hf O O O O O O O O Hf O Hf O O O O Hf O O O Hf Hf O Hf O O Hf O O Sm Sm O O Dy Dy Dy Dy O O O Sm O Sm O O O O O", "tags": "01011100010100111110101100111011011000000010000101000001101110110101001122121222111121212111222212121112122211222112112212211112111212212221121211111111111111111111", "positions_angstrom": [[4.548, 9.423, 6.35], [9.849, 3.446, 9.429], [1.286, 8.733, 8.959], [0.286, 2.17, 9.906], [9.813, 9.981, 12.501], [3.694, 0.023, 9.999], [8.358, 1.677, 8.52], [8.595, 7.397, 7.814], [8.01, 4.345, 7.625], [4.473, 6.307, 10.348], [7.079, 8.586, 5.86], [9.878, 0.916, 10.426], [4.397, 6.359, 8.737], [4.321, 5.8, 7.24], [6.273, 7.447, 12.35], [1.363, 8.922, 14.768], [0.034, 6.764, 12.581], [6.35, 4.631, 17.933], [6.825, 2.739, 13.632], [0.946, 1.65, 8.502], [9.364, 7.406, 9.311], [2.76, 8.645, 8.272], [5.971, 1.342, 9.756], [4.733, 3.657, 11.828], [8.089, 6.135, 5.634], [7.242, 4.876, 6.281], [7.836, 7.075, 12.622], [4.325, 1.441, 9.754], [10.137, 2.267, 13.878], [6.336, 0.711, 5.378], [5.871, 6.977, 10.844], [3.258, 6.974, 11.219], [6.229, 2.314, 7.418], [5.384, 6.631, 13.473], [3.679, 3.913, 13.06], [0.662, 1.818, 6.892], [0.393, 9.435, 6.284], [3.767, 2.085, 8.352], [6.037, 2.273, 5.82], [2.039, 2.406, 6.316], [8.977, 3.139, 8.089], [6.831, 1.205, 8.418], [10.056, 9.907, 10.912], [0.237, 0.528, 5.985], [6.647, 10.227, 7.797], [4.456, 2.57, 5.679], [3.451, 2.866, 6.935], [9.131, 6.171, 12.066], [1.895, 8.942, 5.843], [10.025, 3.961, 13.964], [9.952, 2.892, 6.806], [6.951, 3.549, 5.308], [3.434, 4.455, 7.217], [9.718, 8.455, 5.691], [8.378, 7.651, 6.226], [4.137, 2.324, 11.136], [1.309, 2.542, 11.05], [3.227, 8.516, 6.698], [8.961, 6.253, 10.407], [7.819, 3.162, 14.82], [9.088, 4.647, 12.755], [3.613, 6.975, 6.37], [6.276, 3.639, 12.383], [4.574, 4.744, 10.684], [6.135, 9.835, 6.3], [5.433, 2.301, 14.379], [0.512, 7.299, 9.136], [9.116, 8.841, 10.107], [0.296, 9.447, 7.898], [5.799, 5.492, 6.674], [5.13, 6.228, 15.017], [1.148, 9.437, 10.455], [1.395, 0.151, 22.162], [5.23, 8.905, 21.683], [9.104, 6.995, 19.682], [0.026, 0.154, 23.635], [1.944, 10.108, 15.758], [9.232, 1.9, 23.262], [1.394, 7.151, 22.161], [9.232, 8.899, 23.265], [4.311, 2.826, 17.013], [3.556, 5.7, 15.102], [5.906, 4.831, 15.367], [10.179, 8.65, 17.71], [5.275, 7.154, 23.641], [7.895, 4.203, 16.593], [8.087, 0.15, 23.69], [4.055, 5.776, 19.976], [2.507, 1.901, 21.878], [4.095, 3.614, 15.19], [9.716, 0.274, 18.904], [3.804, 3.737, 19.697], [0.027, 7.153, 23.635], [8.086, 3.651, 23.689], [3.979, 8.899, 23.266], [6.643, 7.151, 22.167], [1.094, 3.689, 20.005], [10.48, 5.406, 21.678], [3.405, 0.822, 16.77], [7.755, 1.901, 21.878], [1.926, 0.227, 20.153], [7.338, 8.804, 17.94], [10.169, 5.289, 19.359], [1.394, 3.651, 22.161], [6.245, 6.707, 17.85], [8.086, 7.15, 23.692], [5.275, 0.152, 23.639], [7.756, 5.402, 21.878], [9.12, 0.814, 16.258], [5.464, 2.902, 18.719], [7.757, 8.9, 21.879], [5.275, 3.652, 23.641], [3.979, 5.4, 23.267], [0.663, 6.031, 17.862], [1.614, 1.441, 17.762], [3.98, 1.899, 23.268], [0.185, 10.482, 17.106], [5.797, 7.009, 19.834], [10.48, 8.905, 21.678], [5.229, 5.405, 21.684], [4.223, 6.049, 18.025], [0.026, 3.652, 23.633], [2.834, 3.652, 23.689], [10.277, 9.325, 15.006], [7.403, 0.031, 20.088], [2.348, 2.097, 19.52], [6.79, 3.362, 20.138], [6.644, 0.15, 22.167], [4.137, 1.144, 18.898], [7.06, 1.887, 17.766], [3.236, 9.273, 17.811], [2.835, 0.15, 23.69], [7.149, 0.024, 16.824], [10.48, 1.906, 21.676], [2.508, 8.901, 21.875], [5.233, 0.134, 16.204], [9.231, 5.4, 23.263], [6.643, 3.651, 22.167], [5.228, 1.906, 21.683], [9.058, 0.471, 14.065], [7.461, 9.96, 14.941], [2.834, 7.15, 23.688], [8.766, 8.999, 19.414], [2.507, 5.401, 21.876], [9.655, 4.743, 15.412], [3.36, 9.286, 11.645], [5.5, 0.091, 13.898], [9.075, 3.948, 18.369], [1.447, 7.435, 15.494], [8.488, 1.95, 19.666], [2.051, 6.23, 13.134], [2.097, 2.198, 12.982], [2.545, 7.24, 17.434], [7.403, 1.303, 13.093], [5.653, 8.946, 12.468], [3.504, 0.397, 13.052], [9.876, 6.991, 16.192], [7.969, 6.208, 16.84], [3.676, 9.442, 19.848], [2.068, 8.577, 13.378], [5.424, 7.391, 16.097], [2.797, 2.096, 15.189], [1.101, 4.312, 13.679], [2.657, 7.207, 19.908]]}, "structure_after_r2SCAN": {"cell_angstrom": [10.5, 10.5, 29.0], "elements": "O O Si Si O O O O O Si O O O Si Si Si O O Si O Si O O Si O Si O Si O O O O O O O Si Si O Si O Si Si Si O O O Si Si O Si O O O O Si O O Si O O O O O O Si O O O O O Si O Hf O O O O Hf Hf Hf O O O O O Hf O Hf O Hf O O O O Hf Hf O O Hf O O O Hf Hf Hf O O O O Hf O O Hf O O Hf Hf O O O O O O O O Hf O Hf O O O O Hf O O O Hf Hf O Hf O O Hf O O Sm Sm O O Dy Dy Dy Dy O O O Sm O Sm O O O O O", "tags": "01011100010100111110101100111011011000000010000101000001101110110101001122121222111121212111222212121112122211222112112212211112111212212221121211111111111111111111", "positions_angstrom": [[4.548, 9.423, 6.35], [9.842, 3.461, 9.422], [1.286, 8.733, 8.959], [0.292, 2.199, 9.89], [9.838, 9.892, 12.443], [3.69, -0.01, 9.848], [8.358, 1.677, 8.52], [8.595, 7.397, 7.814], [8.01, 4.345, 7.625], [4.528, 6.105, 10.303], [7.079, 8.586, 5.86], [9.897, 0.948, 10.449], [4.397, 6.359, 8.737], [4.321, 5.8, 7.24], [6.316, 7.308, 12.251], [1.43, 8.884, 14.513], [-0.075, 6.653, 12.954], [6.362, 4.534, 17.727], [6.873, 2.6, 13.484], [0.946, 1.65, 8.502], [9.371, 7.413, 9.308], [2.76, 8.645, 8.272], [5.97, 1.342, 9.757], [4.814, 3.563, 11.724], [8.089, 6.135, 5.634], [7.242, 4.876, 6.281], [7.816, 6.856, 12.682], [4.327, 1.408, 9.713], [10.234, 2.158, 13.717], [6.336, 0.711, 5.378], [5.933, 6.777, 10.773], [3.305, 6.688, 11.197], [6.229, 2.314, 7.418], [5.28, 6.614, 13.325], [3.767, 3.93, 12.924], [0.662, 1.818, 6.892], [0.393, 9.435, 6.284], [3.767, 2.085, 8.352], [6.037, 2.273, 5.82], [2.039, 2.406, 6.316], [8.977, 3.139, 8.089], [6.831, 1.205, 8.418], [10.063, 9.918, 10.862], [0.237, 0.528, 5.985], [6.647, 10.227, 7.797], [4.456, 2.57, 5.679], [3.451, 2.866, 6.935], [9.166, 6.058, 12.112], [1.895, 8.942, 5.843], [10.149, 3.824, 13.791], [9.952, 2.892, 6.806], [6.951, 3.549, 5.308], [3.434, 4.455, 7.217], [9.718, 8.455, 5.691], [8.378, 7.651, 6.226], [4.124, 2.207, 11.153], [1.352, 2.605, 10.974], [3.227, 8.516, 6.698], [9.06, 6.286, 10.471], [7.836, 2.91, 14.729], [9.182, 4.463, 12.581], [3.613, 6.975, 6.37], [6.364, 3.537, 12.246], [4.713, 4.525, 10.465], [6.135, 9.835, 6.3], [5.441, 2.207, 14.178], [0.512, 7.299, 9.136], [9.108, 8.866, 10.055], [0.296, 9.447, 7.898], [5.799, 5.492, 6.674], [5.187, 6.158, 14.871], [1.152, 9.452, 10.427], [1.483, 0.073, 21.893], [5.317, 8.827, 21.414], [9.183, 6.879, 19.475], [0.114, 0.076, 23.366], [2.022, 10.117, 15.412], [9.32, 1.822, 22.993], [1.482, 7.073, 21.892], [9.32, 8.821, 22.996], [4.397, 2.725, 16.818], [3.611, 5.641, 15.033], [5.99, 4.762, 15.128], [10.24, 8.504, 17.483], [5.363, 7.076, 23.372], [7.959, 4.029, 16.448], [8.174, 0.072, 23.421], [4.121, 5.704, 19.712], [2.594, 1.823, 21.609], [4.169, 3.559, 15.037], [9.845, 0.144, 18.714], [3.897, 3.681, 19.45], [0.115, 7.075, 23.366], [8.174, 3.573, 23.42], [4.067, 8.821, 22.997], [6.731, 7.073, 21.898], [1.178, 3.619, 19.741], [10.567, 5.328, 21.408], [3.44, 0.764, 16.526], [7.842, 1.823, 21.609], [1.982, 0.162, 19.898], [7.415, 8.665, 17.754], [10.254, 5.186, 19.07], [1.482, 3.573, 21.892], [6.368, 6.63, 17.643], [8.174, 7.072, 23.422], [5.363, 0.074, 23.37], [7.843, 5.324, 21.608], [9.246, 0.724, 16.14], [5.556, 2.795, 18.524], [7.845, 8.822, 21.61], [5.363, 3.574, 23.372], [4.066, 5.322, 22.998], [0.664, 5.89, 17.534], [1.697, 1.377, 17.531], [4.067, 1.821, 22.998], [0.307, 10.337, 16.919], [5.871, 6.944, 19.618], [10.568, 8.827, 21.409], [5.316, 5.327, 21.414], [4.289, 6.083, 17.795], [0.114, 3.574, 23.364], [2.922, 3.574, 23.42], [10.349, 9.247, 14.85], [7.453, -0.033, 19.785], [2.427, 2.025, 19.271], [6.908, 3.285, 19.897], [6.732, 0.072, 21.898], [4.203, 1.063, 18.686], [7.192, 1.871, 17.542], [3.061, 9.224, 17.519], [2.922, 0.072, 23.42], [7.247, -0.058, 16.728], [10.567, 1.828, 21.407], [2.596, 8.823, 21.606], [5.323, 0.042, 16.158], [9.319, 5.322, 22.994], [6.731, 3.573, 21.898], [5.316, 1.828, 21.414], [9.114, 0.437, 13.974], [7.574, 9.857, 14.879], [2.921, 7.072, 23.419], [8.908, 8.854, 19.166], [2.594, 5.323, 21.607], [9.676, 4.556, 15.212], [3.497, 9.1, 11.447], [5.569, -0.076, 13.801], [9.165, 3.796, 18.166], [1.579, 7.41, 15.26], [8.621, 1.852, 19.438], [2.152, 6.127, 13.122], [2.251, 2.079, 12.807], [2.472, 7.124, 17.251], [7.451, 1.17, 12.937], [5.836, 8.846, 12.253], [3.548, 0.224, 12.919], [9.843, 6.9, 15.642], [8.075, 6.046, 16.699], [3.799, 9.371, 19.547], [2.048, 8.472, 13.106], [5.597, 7.336, 15.882], [2.859, 2.065, 14.994], [1.218, 4.2, 13.561], [2.63, 7.063, 19.676]]}, "notes_on_the_results": {"known_limit": "Where our DFT code holds a lanthanide's 4f shell in the core, it uses pslibrary's PAW files with an added f projector. That projector was set by agreement with VASP, so a repeat in VASP isn't wholly independent. "}, "run_times": ["melt and quench of 2 cells with the learned potential PET-MAD, 64 runs (164 atoms): 3,714 to 6,602 s each on 4 vCPUs (AMD EPYC).", "r²SCAN relaxation in our DFT code, 128 runs (164 atoms): 125 to 1,239 s each on 16 vCPUs (AMD EPYC, Intel Xeon).", "HSE06 single point in our DFT code, 4 runs (164 atoms): 522 to 854 s each on 16 vCPUs (AMD EPYC, Intel Xeon)."]}